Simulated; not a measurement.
{"formula": "CuCrTiS4", "space_group": "Cm", "property": "effective masses", "method": {"name": "r²SCAN without spin–orbit coupling or phonons, as the bare bands' conductivity masses, averaged over each edge's carriers at 300 K", "program": "The DFT code and BoltzTraP2 26.3.1", "known_error": "We have no test on magnets, whose masses depend strongly on the functional."}, "notes": ["A carrier's mass is the harmonic mean over directions.", "The distance to the next band is the least at one k-point, among the states within 0.1 eV of the edge.", "The moments are held in their order, which a real crystal may have lost at 300 K. Another order, even of nearly the same energy, can halve or double a heavy mass.", "The remaining notes are on the crystal's structure and ground state.", "r²SCAN can choose the wrong magnetic order, or give one to a crystal that really has none."], "caution": "Some of these results are doubtful; see the notes after them.", "values": {"electron_mass_mₑ": 0.79, "electron_masses_by_direction_mₑ": {"along b": 0.46, "at 21° from the normal to the bc plane": 0.68, "at 21° from c": 6.9}, "electron_density_of_states_mass_mₑ": 1.4, "effective_density_of_conduction_states_at_300_K_per_cm3": 3.9e+19, "distance_to_the_next_conduction_band_of_its_spin_eV": 0.15, "hole_mass_mₑ": 0.57, "hole_masses_by_direction_mₑ": {"at 20° from the normal to the ab plane": 0.29, "along b": 0.66, "at 20° from a": 3.3}, "hole_density_of_states_mass_mₑ": 1.4, "effective_density_of_valence_states_at_300_K_per_cm3": 4.2e+19, "distance_to_the_next_valence_band_of_its_spin_eV": 0.12}, "structure": {"cell": {"a": 12.937, "b": 3.458, "c": 5.938, "beta": 117.42}, "sites": [["Cu", "2a", 0, 0, 0], ["Cr", "2a", 0.2571, 0, 0.2693], ["Ti", "2a", 0.7455, 0, 0.7231], ["S", "2a", 0.1238, 0, 0.4528], ["S", "2a", 0.367, 0, 0.0349], ["S", "2a", 0.6376, 0, 0.9796], ["S", "2a", 0.8772, 0, 0.548]], "relaxed_in": "r²SCAN", "starting_structure": "a calculated one from the Alexandria database"}, "ground_state": {"method": "r²SCAN", "program": "dft", "energy_above_hull_meV_per_atom": 80, "magnetic_order": "antiferromagnetic"}, "notes_on_the_results": {"notes": ["HSE06 puts a band edge in another valley, so the masses may differ from these.", "The gap of these bands, 0.21 eV, is well under HSE06's, 0.60, but HSE06 can overstate the gaps of such compounds, so either may be the nearer.", "The real crystal may be a metal, without these band edges.", "The magnetic cell is twice as large as the crystal's primitive cell. That folds the bands, so the next band can be the same one, brought from another wavevector.", "The remaining notes are on the crystal's structure and ground state.", "The crystal lies 80 meV per atom above another structure of this formula, one from the Materials Project in space group Imma.", "Calculated moments can open a gap as narrow as this crystal's in one that is really a metal, as r²SCAN's do in TaSe₂, though a real gap may also be wider."]}, "run_times": {"this_property": ["r²SCAN single point with band energies, 7 runs (14 atoms, 288 k-points, spin-polarised): from 14 s (bands at 1 k-point) to 84 s (bands at 276 k-points) on 16 vCPUs, summing to 4.9 min.", "BoltzTraP2, band interpolation and Boltzmann transport (14 atoms, 10 bands, 607 irreducible k-points): 45 s on 4 vCPUs (AMD EPYC).", "Together these used 82 vCPU-minutes."]}}